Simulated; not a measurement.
{"formula": "Y3CoAg2", "space_group": "Cmmm", "property": "electric field gradients and quadrupole couplings", "method": {"name": "r²SCAN", "program": "dft", "known_error": "In our tests on 74 crystals, none a known magnet or with a U, 83 quadrupole couplings lay typically 10% from the measured ones, but small ones can be far off, and in four salts with nearly degenerate d orbitals Fe's Mössbauer splittings were mostly 1.6 to 3 times too large."}, "notes": ["The gradients are for atoms at rest. Vzz is the tensor's principal value of largest size. A coupling is the size of eQVzz/h, for the isotope's tabulated quadrupole moment Q (Stone, IAEA, INDC(NDS)-0833, 2021). A site's number counts its element's sites in the structure's order.", "The gradients are those of the magnetic state, whose order, uneven filling of the orbitals or slight distortion can give a site a gradient or an asymmetry that the structure's symmetry forbids. Where it makes a site's atoms differ, the largest is given. An NQR line leaves out the hyperfine field of that order, which would split it.", "The remaining notes are on the crystal's structure and ground state.", "r²SCAN puts the magnetic metals Cr, Fe and Co too low in energy beside many of their compounds, so one that has been made can seem unstable, most of all where that element is among its competing phases.", "r²SCAN can give a metal moments that are too large, or that the real one lacks, and can choose the wrong order."], "caution": "Some of these results are doubtful; see the notes after them.", "values": {"sites": {"Y1": {"Vzz_1e21_V_per_m2": -0.97, "asymmetry": 0.9}, "Y2": {"Vzz_1e21_V_per_m2": -0.55, "asymmetry": 0.22}, "Co": {"Vzz_1e21_V_per_m2": -0.48, "asymmetry": 0.16, "Vzz_axis": "along a", "isotope": "59Co", "quadrupole_coupling_size_MHz": 4.89, "highest_NQR_line_MHz": 1.04}, "Ag1": {"Vzz_1e21_V_per_m2": 5.05, "asymmetry": 0.51}, "Ag2": {"Vzz_1e21_V_per_m2": -1.22, "asymmetry": 0.75}, "Ag3": {"Vzz_1e21_V_per_m2": -4.84, "asymmetry": 0.33}}}, "structure": {"cell": {"a": 5.009, "b": 15.012, "c": 7.174}, "sites": [["Y", "4k", 0, 0, 0.2391], ["Y", "8n", 0, 0.3284, 0.2344], ["Co", "4i", 0, 0.1662, 0], ["Ag", "2b", 0.5, 0, 0], ["Ag", "2c", 0.5, 0, 0.5], ["Ag", "4j", 0, 0.1643, 0.5]], "relaxed_in": "r²SCAN", "starting_structure": "a guess, made by putting other elements into a known structure and scaling its cell"}, "ground_state": {"method": "r²SCAN", "program": "dft", "energy_above_hull_meV_per_atom": 14, "magnetic_order": "antiferromagnetic"}, "notes_on_the_results": {"notes": ["At Co, a coarser mesh of k-points changes the gradient by 11%.", "By Löwdin's projections, Co's d orbitals hold 7.79 electrons, and dxy + dx²−y² − (dxz + dyz)/2 − dz² is +0.01, with z along the axis of Vzz. These counts move charge from anions to cations, so they compare only between sites with like neighbours, and to about 0.03 electron. A positive imbalance makes Vzz more positive, but uneven p orbitals, which aren't counted, often outweigh it.", "At Y1, Y2, Ag1, Ag2 and Ag3, a coarser mesh of k-points may change the gradient by up to a quarter, or by 0.04 × 10²¹ V/m² where it is small.", "Where the asymmetry is near 1, Vzz's sign and axis say little."]}, "run_times": {"this_property": ["r²SCAN single point with electric field gradients, 2 runs (24 atoms, spin-polarised): 1.7 min (160 k-points) and 2.1 min (324 k-points) on 16 vCPUs (AMD EPYC).", "r²SCAN single point (24 atoms, 160 k-points, spin-polarised): 93 s on 16 vCPUs (AMD EPYC).", "Together these used 86 vCPU-minutes."]}}